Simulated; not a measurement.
{"formula": "EuMgF4", "space_group": "Cmcm", "property": "effective masses", "method": {"name": "r²SCAN without spin–orbit coupling or phonons, as the bare bands' conductivity masses, averaged over each edge's carriers at 300 K", "program": "The DFT code and BoltzTraP2 26.3.1", "known_error": "We have no test on magnets or on bands as narrow as its holes', whose masses depend strongly on the functional, and whose real carriers often hop as small polarons."}, "notes": ["A carrier's mass is the harmonic mean over directions.", "The distance to the next band is the least at one k-point, among the states within 0.1 eV of the edge.", "A density-of-states mass is that of one band with both spins which would hold as many carriers.", "Spin–orbit coupling on its heavy atoms can change the masses markedly.", "The moments are held in their order, which a real crystal may have lost at 300 K. Another order, even of nearly the same energy, can halve or double a heavy mass.", "Values are capped at 50 mₑ. A heavier mass is only rough, and the interpolation's noise can make it far too light.", "r²SCAN puts europium's filled 4f states too high, so the holes here may be theirs where a real crystal's aren't.", "Coordinates of k are in the reciprocal axes of the conventional cell.", "The remaining notes are on the crystal's structure and ground state.", "A real form can lie above another if it is made at high pressure or temperature. DFT can also misrank two forms, as r²SCAN puts rutile above anatase, and hcp Co above bcc.", "r²SCAN can make the volume of a compound of divalent Eu 5% too small.", "r²SCAN puts europium's filled 4f states too high, so the real gap may be much wider than r²SCAN's.", "r²SCAN can choose the wrong magnetic order, or give one to a crystal that really has none."], "caution": "Some of these results are doubtful; see the notes after them.", "structure": {"cell": {"a": 4.04, "b": 14.453, "c": 5.515}, "sites": [["Eu", "4c", 0, 0.3396, 0.25], ["Mg", "4c", 0, 0.0911, 0.25], ["F", "4a", 0, 0, 0], ["F", "4c", 0, 0.5991, 0.25], ["F", "8f", 0, 0.1886, 0.0022]], "relaxed_in": "r²SCAN", "starting_structure": "a calculated one from the Materials Project"}, "values": {"electron_mass_mₑ": 0.57, "electron_masses_by_direction_mₑ": {"along b": 0.51, "along c": 0.6, "along a": 0.63}, "electron_density_of_states_mass_mₑ": 0.36, "effective_density_of_conduction_states_at_300_K_per_cm3": 5.4e+18, "conduction_bottom_at": "Γ", "distance_to_the_next_conduction_band_of_its_spin_eV": 1.85, "distance_to_the_conduction_bottom_of_the_other_spin_eV": 0.48, "hole_mass_mₑ": "over 50", "hole_masses_by_direction_mₑ": {"along c": "over 50", "along a": "over 50", "along b": "over 50"}, "hole_density_of_states_mass_mₑ": 30, "effective_density_of_valence_states_at_300_K_per_cm3": 4.1e+21, "valence_top_at": "zone-boundary point k = (0, 1, 0)", "distance_to_the_next_valence_band_of_its_spin_eV": 0.0, "distance_to_the_valence_top_of_the_other_spin_eV": "over 3"}, "ground_state": {"method": "r²SCAN", "program": "dft", "energy_above_hull_meV_per_atom": 54, "magnetic_order": "ferromagnetic", "kind_of_order_is_decided_in_this_method": false}, "notes_on_the_results": {"notes": ["The valence band comes within 0.02 eV of its top at Γ too.", "Holes, whose edge lies at the zone-boundary point k = (0, 1, 0): 67 mₑ along c, 110 along a and 9200 along b, with a harmonic mean of 120. Their band comes within 0.02 eV of that edge at Γ, where the gap counts as direct. Their density-of-states mass, that of one band with both spins which would hold as many carriers as all their valleys do, is 29.9 mₑ. At the edge's own wavevector, the next band of its spin lies 0.04 eV lower. Among the states within 0.1 eV of the edge, that vertical distance falls to zero. The other spin's edge lies about 6.32 eV lower.", "The gap of these bands, 0.78 eV, is well under HSE06's, 3.16, so their edges may be other states than the real ones, or have other shapes.", "The remaining notes are on the crystal's structure and ground state.", "Another structure of this formula, one built by analogy in space group Cmc2_1, lies 35 meV per atom below the crystal.", "The magnetic order is undecided, since the lowest states are too close to rank with confidence.", "The gap depends on the order: in r²SCAN and on the same k-points, another state, with opposed spins and no net moment, has a gap that is 0.21 eV wider."]}, "run_times": {"this_property": ["r²SCAN single point with band energies, 5 runs (12 atoms, 240 k-points, spin-polarised): from 12 s (bands at 70 k-points) to 21 s (bands at 320 k-points) on 16 vCPUs (AMD EPYC), summing to 79 s.", "BoltzTraP2, band interpolation and Boltzmann transport (12 atoms, 16 bands, 200 irreducible k-points): 9 s on 4 vCPUs (AMD EPYC).", "Together these used 22 vCPU-minutes."]}}